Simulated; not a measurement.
{"formula": "Rh7Bi", "space_group": "Fm-3m", "property": "electric field gradients and quadrupole couplings", "method": {"name": "r²SCAN", "program": "dft", "known_error": "In our tests on 74 crystals, 83 quadrupole couplings of various elements lay typically 10% from the measured ones, and within 25% four times in five, though small ones can be far off."}, "notes": ["The gradients are for atoms at rest. Vzz is the tensor's principal value of largest size. A site's number counts its element's sites in the structure's order.", "Spin–orbit coupling is left out, which can move the gradients at and beside Bi. In our tests it moved some heavy elements' by next to nothing, and Bi's in Bi₂Se₃ by over half."], "values": {"sites": {"Rh1": {"Vzz_1e21_V_per_m2": 0.0}, "Rh2": {"Vzz_1e21_V_per_m2": 3.08, "asymmetry": 0.13, "Vzz_axis": "along ⟨110⟩ (towards a neighbouring Rh)"}, "Bi": {"Vzz_1e21_V_per_m2": 0.0}}}, "structure": {"cell": {"a": 7.799}, "sites": [["Rh", "4a", 0, 0, 0], ["Rh", "24d", 0, 0.25, 0.25], ["Bi", "4b", 0.5, 0.5, 0.5]], "relaxed_in": "r²SCAN", "starting_structure": "a calculated one from the Alexandria database"}, "ground_state": {"method": "r²SCAN", "program": "dft", "energy_above_hull_meV_per_atom": 91, "magnetic_order": "none"}, "notes_on_the_results": {"notes": ["By Löwdin's projections, Rh2's d orbitals hold 8.28 electrons, and dxy + dx²−y² − (dxz + dyz)/2 − dz² is +0.10, with z along the axis of Vzz. These counts move charge from anions to cations, so they compare only between sites with like neighbours, and to about 0.03 electron. A positive imbalance makes Vzz more positive, but uneven p orbitals, which aren't counted, often outweigh it."]}, "run_times": {"this_property": ["r²SCAN single point with electric field gradients, 2 runs (8 atoms): 17 s (12×12×12 k-mesh) and 25 s (15×15×15 k-mesh) on 4 vCPUs (Intel Xeon).", "r²SCAN single point (8 atoms, 9×9×9 k-mesh): 12 s on 4 vCPUs (Intel Xeon).", "Together these used 3.6 vCPU-minutes."]}}